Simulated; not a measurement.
{"formula": "NaNdTiO4", "space_group": "P4/nmm", "property": "point defect", "of": {"defect": "Pm on Na's site"}, "method": {"name": "r²SCAN supercell at one k-point, searched from several starting structures in PBEsol, corrected for its size, and set against HSE06's band edges, with the 4f electrons of Pm held in the core, as many as Pm³⁺ has", "program": "VASP 6.6.1, with our DFT code for the band edges and the permittivity, and pydefect 0.10.1 for the correction", "known_error": "This sort of defect wasn't checked systematically, but donors' levels deeper than 0.1 eV were 0.4 eV from measured ones on average, and anion vacancies' 0.6 eV; any level at which the 4f shell of Pm gains or loses an electron is missing, and so is any charge that needs one; formation energies were 0.5 eV off for Schottky and Frenkel pairs, nearly all in halides, and a like calculation of neutral oxygen vacancies was 0.8 eV off."}, "notes": ["Charges from +2 to 0 were calculated, in a supercell of 112 atoms whose images lie 10.5 Å apart. There, at one mean-value k-point, away from Γ, VASP relaxed ten defect structures with PBEsol, and then, with r²SCAN, the best at each charge that the defect held. A relaxation stops, often at its first step in the second functional, once it is predicted to gain under 4 meV more in the first or 8 meV in the second, and that gain is counted. One that runs out of steps may have up to 50 meV left. The size correction (after Kumagai and Oba) uses a static permittivity of 11 to 29 by axis.", "Aligned by the mean electrostatic potential, HSE06's valence-band top lies 0.73 eV below r²SCAN's, and its conduction-band bottom 0.53 eV above r²SCAN's, whose gap is 3.03 eV with the supercell's settings. The 4f electrons of Nd are held in the core, so any band edge, level or trapping that they would bring is left out. Unless it is said below, a deep level stays put while those edges move, so its depth changes by that edge's shift.", "The 4f electrons of Pm are held in the core, so any band edge, level or trapping that they would bring is left out.", "Only the nearest neighbours are listed, so longer bonds may be left out. In such a compound of Ti, HSE06's gap may be too wide as well as too narrow, and the levels' depths err with it. The edges' error also passes into the formation energies of charged states, and of those with a shallow or localised carrier.", "The remaining notes are on the crystal's structure and ground state.", "Nd is calculated as trivalent, with its 4f electrons held in the core, so their moment and levels are left out. Its PAW file is pslibrary's, regenerated with an added f projector that was set by agreement with VASP.", "The gap in r²SCAN is usually too narrow, but the 4f levels that are left out, above all Pr's and Tb's, can really lie inside a wide gap, and make the real one narrower still."], "caution": "Some of these results are doubtful; see the notes after them.", "values": {"host_band_gap_eV": 4.28, "stable_charges": [2, 1], "further_charges_may_be_stable": true, "transition_levels": [{"charges": "+2/+1", "above_valence_band_eV": null, "below_conduction_band_eV": null}], "formation_energy_with_fermi_level_at_valence_band_top_eV": {"+2": -7.3, "+1": null}, "formation_energy_with_fermi_level_in_mid_gap_eV": -3.02, "growth_for_these_energies": {"favours_the_defect": "most", "chemical_potentials_from_elements_at_0_K_eV": {"Pm": -1.45, "Na": 0.0}, "in_equilibrium_with": ["elemental Na", "solid Nd₂TiO₅ from the Materials Project", "solid NdTiO₃ from the Materials Project", "solid Pm₂TiO₅ (structure by analogy)"]}, "unpaired_electrons_outside_4f_shells": {"+2": 0, "+1": 1}}, "structure": {"origin_choice": 2, "cell": {"a": 3.722, "c": 13.024}, "sites": [["Na", "2c", 0.25, 0.25, 0.0825], ["Nd", "2c", 0.25, 0.25, 0.3912], ["Ti", "2c", 0.25, 0.25, 0.773], ["O", "2c", 0.25, 0.25, 0.5704], ["O", "2c", 0.25, 0.25, 0.9071], ["O", "4f", 0.75, 0.25, 0.2645]], "relaxed_in": "r²SCAN", "starting_structure": "a calculated one from the Materials Project"}, "ground_state": {"method": "r²SCAN", "program": "our DFT code", "energy_above_hull_meV_per_atom": 0, "magnetic_order_without_4f_moments": "none"}, "notes_on_the_results": {"notes": ["The perfect crystal gains by a distortion that a defect or a carrier set off in another calculation, so it is probably unstable at 0 K, and these numbers are for the undistorted form.", "It isn't known whether the defect can turn negative.", "At a charge of +2, it has 5 O at 2.29 to 2.44 Å, where Na had 5 O at 2.28 to 2.64 Å. At a charge of +1 the defect has the localised electron. 29% of its orbital is on one Ti, with 60% in all on six more Ti, up to 5.3 Å away. The first Ti's 6 bonds to O, of 1.81 to 2.55 Å, lengthen by between 0.01 and 0.04 Å.", "The following capture's numbers are only for information, and aren't settled, since the energy of one of its two charges isn't. At a charge of +1 the defect can capture a hole from the valence-band top, which frees 3.93 eV. The atoms then move, by 1.5 amu^½ Å in mass-weighted distance, and give 0.71 eV to phonons, so the emission peaks at 3.22 eV. Of that relaxation, 0.34 eV is the correction for the cell's size, mostly for the ions' polarisation beyond it. The motion and its forces are only those within the cell. By the forces that set off that motion, the phonons' mean energy is 68 meV, and so the Huang–Rhys factor is 10. That makes the band 0.52 eV wide at half its height in the cold, and 0.56 eV at 300 K. The two states' parabolas cross 3.7 eV up, which is the classical barrier to capture without light. Any error in HSE06's gap passes into these energies.", "These further numbers aren't settled. A state at a charge of 0 isn't counted, since this method can't put a further, loosely held electron on the same footing as the trapped first one. If it is counted, then by r²SCAN's own states, at +2, +1 and 0, without the trapped one, (+1/0) lies 0.27 eV inside the conduction band. A carrier in a wide orbital is counted from its band edge there, and moves with it from r²SCAN to HSE06. The energy of so spread an electron depends on the cell. At its one k-point, the perfect crystal's lowest empty level lies 0.19 eV above the conduction-band bottom.", "At a charge of +1 the electron is loosely trapped. In our tests such ones came out up to 1.1 eV deeper than in HSE06, so that charge's energy and levels aren't settled. Whether a charge more negative than +1 is stable isn't known, since that turns on an energy that this method can't give.", "These numbers aren't settled, and are only for information. With the Fermi level at the valence-band top, the formation energy came out at −3.38 eV at a charge of +1 and 0.88 eV or less at 0. A bound isn't a run's energy, but that of the next charge with a weakly bound carrier added. A localised carrier's energy is from an orbital of the distorted cell without it, and moves with its band edge from r²SCAN to HSE06. Counted from the valence-band top, the runs put the level (+2/+1) at 3.93 eV.", "O₂ is taken as no richer than at 1000 K and 1 bar, and all else is at 0 K. With the Fermi level less than 3.65 eV above the valence-band top its energy is below zero, so it would form until it had pushed the Fermi level back."]}, "run_times": {"this_property": ["Our DFT code, r²SCAN single point (14 atoms, 50 k-points): 7 s on 4 vCPUs (AMD EPYC).", "Our DFT code, HSE06 single point with band energies (14 atoms, 36 k-points, bands at 1 k-point): 48 s on 16 vCPUs (AMD EPYC).", "Our DFT code, r²SCAN single point with band energies (14 atoms, 128 k-points, bands at 4 k-points): 8 s on 4 vCPUs (AMD EPYC).", "Our DFT code, r²SCAN DFPT Γ-point phonons, permittivity and Born charges with their ground state (14 atoms, 50 k-points, 144-point k-mesh for the field's response in a reduced basis, 288-point k-mesh for the sum of the electric susceptibility): 3.0 min on 16 vCPUs (AMD EPYC).", "pydefect, finite-size charge corrections, 14 runs: 2 to 8 s each on 4 vCPUs (AMD EPYC), summing to 48 s.", "Its runs, timed or not, include those on the perfect crystal, and any on an element, but not those behind its hull of competing phases."]}}